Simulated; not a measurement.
{"formula": "AlTaO4", "space_group": "I4_1md", "property": "point defect", "of": {"defect": "Fe on Ta's site"}, "method": {"name": "HSE06 supercell at one k-point, with the atoms held where r²SCAN left them after a search in PBEsol, and corrected for its size", "program": "VASP 6.6.1, with our DFT code for the band gap and the permittivities, and pydefect 0.10.1 for the correction", "known_error": "Twelve levels of V to Ni in five semiconductors, none an oxide or halide, lay 0.2 eV too near the valence band on average and up to 0.75."}, "notes": ["Charges from +1 to −3 were calculated, in a supercell of 96 atoms whose images lie 10.9 Å apart. There, at one mean-value k-point, away from Γ, VASP relaxed 23 defect structures with PBEsol, and then, with r²SCAN, the best at each charge that the defect held. A relaxation stops, often at its first step in the second functional, once it is predicted to gain under 4 meV more in the first or 8 meV in the second, and that gain is counted. One that runs out of steps may have up to 50 meV left. The size correction (after Kumagai and Oba) uses a static permittivity of 18 to 35 by axis.", "Where Fe has a partly filled d or f shell, its levels are less sure, since its structures and spins come from semilocal functionals, and a hybrid too can misplace such a shell.", "Only the nearest neighbours are listed, so longer bonds may be left out.", "The remaining notes are on the crystal's structure and ground state.", "In a wide-gap oxide of Ti, V, Nb, Ta, Mo or W, the gap in r²SCAN is typically 0 to 15% below the measured edge of absorption, by our tests."], "caution": "Some of these results are doubtful; see the notes after them.", "values": {"host_band_gap_eV": 4.28, "stable_charges": null, "transition_levels": [{"charges": "+1/0", "above_valence_band_eV": null, "below_conduction_band_eV": null}, {"charges": "0/-1", "above_valence_band_eV": 0.6, "below_conduction_band_eV": 3.68}, {"charges": "-1/-2", "above_valence_band_eV": 1.09, "below_conduction_band_eV": 3.18}, {"charges": "-2/-3", "above_valence_band_eV": 3.95, "below_conduction_band_eV": 0.33}]}, "structure": {"cell": {"a": 6.468, "c": 5.914}, "sites": [["Al", "4a", 0, 0, 0], ["Ta", "4a", 0, 0, 0.4895], ["O", "8b", 0, 0.1941, 0.7623], ["O", "8b", 0, 0.1997, 0.2486]], "relaxed_in": "r²SCAN", "starting_structure": "a calculated one from the Alexandria database"}, "ground_state": {"method": "r²SCAN", "program": "our DFT code", "energy_above_hull_meV_per_atom": 42, "magnetic_order": "none"}, "notes_on_the_results": {"notes": ["VASP then ran HSE06 on five of the defect's structures and on the perfect cell, with the atoms held. Those are the states that were stable in r²SCAN or might become so, with any other spin that lay lowest in PBEsol but that neither of the two could hold, and the hybrid hasn't tested any other charge. The valence-band top is the perfect cell's highest level, moved by r²SCAN's step from its k-point to the true top, and the gap of 4.3 eV is HSE06's by our DFT code. These values leave out spin–orbit coupling, which narrows the ground state's gap by 0.03 eV.", "A carrier is widely spread in the hybrid. In so small a cell its exchange with itself and the size correction then make its level too deep, so that isn't settled.", "As the Fermi level rises through the gap, the defect's charge seems to go from +1 to 0, then −1, then −2, then −3. (+1/0) isn't settled, and came out 0.03 eV above the valence-band top and 4.25 eV below the conduction-band bottom. (0/−1) lies 0.60 eV above the valence-band top and 3.68 eV below the conduction-band bottom. (−1/−2) lies 1.09 eV above the valence-band top and 3.18 eV below the conduction-band bottom. (−2/−3) lies 3.95 eV above the valence-band top and 0.33 eV below the conduction-band bottom.", "Counting from the valence-band top, the study from r²SCAN's energies, in the same gap, has (0/−1) at 1.39 eV; (−1/−2) at 1.78 eV; (−2/−3) at 4.10 eV.", "At a charge of −3, with four unpaired electrons and 93% of the atoms' spin on one Fe, it has 6 O at 2.03 to 2.13 Å, where Ta had 6 O at 1.92 to 2.04 Å. At a charge of −2, with five unpaired electrons and 87% of the atoms' spin on one Fe, it has 6 O at 1.94 to 2.11 Å, where Ta had 6 O at 1.92 to 2.04 Å. At a charge of −1, with four unpaired electrons and 92% of the atoms' spin on one Fe, it has 6 O at 1.84 to 2.03 Å, where Ta had 6 O at 1.92 to 2.04 Å. At a charge of 0, with three unpaired electrons and 91% of the atoms' spin on one Fe, it has 6 O at 1.82 to 1.92 Å, where Ta had 6 O at 1.92 to 2.04 Å. At a charge of +1, with four unpaired electrons and 68% of the atoms' spin on one Fe, it has 6 O at 1.82 to 1.92 Å, where Ta had 6 O at 1.92 to 2.04 Å.", "At a charge of −3, HSE06 leaves a force of 0.8 eV/Å, net of any in the perfect cell, on an atom, so that state might gain up to some tenths of an eV by relaxing. At a charge of +1 a carrier has a wide orbital, which in so small a cell gains up to 0.13 eV too much by exchange with itself, so it may be bound that much less.", "In r²SCAN another spin lay about as low at a charge of −1. The hybrid may not have been run with that spin, so such a charge may be more stable than it seems here.", "In the study in r²SCAN, the last electron at a charge of −3 is bound hardly more deeply, if at all, than one that traps itself in the perfect crystal, which gains 0.26 eV with its self-interaction avoided. So it may belong or pass to the host, and that charge may not be stable. In such a compound of Ta, HSE06's gap may be too wide as well as too narrow, and the levels' depths err with it.", "The remaining notes are on the crystal's structure and ground state.", "The crystal lies 42 meV per atom above another structure of this formula, a measured one (COD 9004254) in space group Pbcn."]}, "run_times": {"this_property": ["Our DFT code, r²SCAN single point (12 atoms, 72 k-points): 15 s on 4 vCPUs (Intel Xeon).", "Our DFT code, HSE06 single point (12 atoms, 45 k-points): 11 s on 16 vCPUs (AMD EPYC).", "Our DFT code, r²SCAN single point with band energies (12 atoms, 192 k-points, bands at 4 k-points): 7 s on 4 vCPUs (Intel Xeon).", "Our DFT code, r²SCAN DFPT Γ-point phonons, permittivity and Born charges with their ground state (12 atoms, 72 k-points, further k-points of its own for the field's response): 22 s on 16 vCPUs (AMD EPYC).", "pydefect, finite-size charge corrections, 28 runs: 2 to 4 s each on 4 vCPUs, summing to 70 s.", "Its runs, timed or not, include those on the perfect crystal, and the semilocal search for the defect's structures."]}}